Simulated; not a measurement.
{"material": "amorphous Si₇₈N₁₇O₅ at 2.291 g/cm³", "nominal_atomic_percent": {"N": 17.0, "O": 5.0, "Si": 78.0}, "how_its_cells_were_made": "Learned potentials (NEPs) cooled 6 melts of about 100 atoms (starting temperature 2900 to 3200 K) at 5 to 22 K/ps, at the stated density. Of several coolings of each, the amorphous one of lowest energy was annealed by the learned potential PET-MAD. The amorphous ones were 5 from NEP89 and 1 from the NEP fitted to PBEsol. VASP, in r²SCAN+rVV10 without spin, then relaxed each glass's atoms at 0 K. Springs hindered gas molecules from forming while it was hot. The density is an input. So fast a quench leaves far more dangling bonds than a real film has, and the composition may really crystallise or unmix.", "cell": "Number 1 of 6. One cell's values scatter about the glass's.", "atoms_in_the_cell": {"N": 18, "O": 5, "Si": 81}, "structure": {"method": "A learned potential's quench, last relaxed in r²SCAN+rVV10 by our DFT code.", "cubic_cell_side_angstrom": 12.363, "positions_angstrom": {"N": [[6.31, 0.07, 6.83], [5.99, 5.05, 11.69], [6.65, 7.55, 1.08], [7.11, 5.32, 1.97], [5.43, 12.07, 1.41], [8.34, 2.72, 2.77], [6.39, 9.82, 2.73], [9.43, 0.64, 10.36], [7.48, 2.87, 10.78], [6.87, 10.14, 0.01], [7.64, 10.35, 5.12], [8.12, 7.85, 3.6], [4.72, 2.51, 11.14], [10.33, 1.27, 3.15], [5.69, 8.14, 5.06], [4.96, 11.9, 11.11], [8.16, 0.81, 5.03], [5.64, 12.03, 4.17]], "O": [[7.32, 0.48, 11.98], [5.76, 3.47, 3.46], [7.87, 12.25, 2.6], [7.03, 0.63, 9.32], [6.32, 2.94, 1.0]], "Si": [[9.64, 8.05, 4.51], [2.25, 3.47, 2.4], [4.19, 3.69, 3.92], [7.26, 3.97, 9.39], [6.91, 11.96, 5.31], [2.8, 7.88, 9.41], [7.92, 6.91, 2.12], [1.15, 11.48, 10.91], [7.08, 3.3, 7.17], [11.92, 6.17, 0.97], [0.1, 1.58, 5.85], [4.75, 11.04, 9.59], [11.44, 10.38, 11.17], [10.1, 6.07, 5.63], [5.11, 7.36, 8.68], [10.66, 2.91, 6.44], [1.8, 2.85, 9.11], [7.84, 9.59, 11.01], [0.15, 12.24, 7.42], [3.66, 9.43, 1.06], [11.37, 2.62, 0.4], [0.22, 4.46, 11.98], [3.59, 6.32, 0.91], [7.68, 0.06, 7.92], [6.41, 9.38, 9.17], [10.08, 2.93, 2.51], [0.37, 0.92, 9.57], [10.56, 3.82, 8.82], [7.94, 5.63, 6.81], [3.54, 3.73, 10.59], [1.73, 5.05, 6.02], [2.25, 0.41, 0.21], [2.56, 10.2, 9.43], [11.53, 8.23, 10.26], [5.79, 6.82, 6.33], [5.92, 6.0, 0.8], [9.31, 7.48, 10.76], [3.91, 8.11, 4.73], [0.24, 10.93, 4.22], [0.61, 6.92, 8.9], [3.68, 1.87, 5.33], [10.73, 1.83, 10.45], [3.87, 5.75, 5.36], [3.86, 12.04, 4.17], [5.31, 1.56, 6.98], [6.02, 9.14, 1.17], [0.84, 1.66, 1.68], [2.55, 10.21, 5.28], [11.24, 9.18, 0.92], [3.96, 0.97, 10.92], [12.34, 6.57, 6.63], [6.92, 9.02, 4.17], [0.71, 7.01, 2.88], [7.83, 1.21, 10.62], [8.48, 10.23, 8.21], [0.85, 4.86, 3.85], [1.92, 2.81, 6.66], [9.12, 9.84, 5.98], [8.87, 5.6, 9.11], [9.51, 11.2, 10.2], [2.29, 11.34, 7.41], [0.25, 4.66, 9.61], [2.94, 7.81, 2.58], [9.84, 7.19, 0.72], [8.67, 1.69, 6.48], [8.63, 1.1, 3.41], [6.39, 11.55, 2.71], [11.62, 8.87, 3.34], [3.84, 0.5, 8.49], [2.45, 4.41, 0.25], [10.94, 4.27, 4.37], [2.81, 7.99, 11.78], [0.47, 8.72, 5.76], [3.71, 11.71, 1.71], [6.14, 3.29, 11.81], [11.96, 0.75, 3.55], [6.95, 3.63, 2.35], [5.37, 5.27, 10.01], [0.5, 7.9, 12.19], [11.38, 10.58, 6.21], [6.17, 11.73, 12.28]]}}, "density": {"method": "It's an input.", "g_per_cm3": 2.29}, "pressure": {"method": "The static pressure at that density, in r²SCAN+rVV10 by our DFT code.", "known_error": "It was within 1.5 GPa of VASP's in 19 films. It depends on the quench, and isn't a prediction of a deposited film's stress.", "gpa": -3.1}, "thermal_conductivity": {"method": "Calculated by the harmonic theory of Allen and Feldman, in r²SCAN+rVV10 without spin, by our plane-wave PAW DFT code. That relaxed the cell's atoms again at its volume, to 0.003 eV/Å, and found its force constants by perturbation theory, at 500 eV and the k-point (¼, ¼, ¼). They were interpolated to 4×4×4 wavevectors. The long-ranged forces of the Born charges are left out in this cell, where the filled and empty levels at that k-point, which may be a defect's, lie within 0.5 eV, and the levels there are smeared by 0.05 eV. A mode's diffusivity sums its couplings to the others by the heat flux, and we gave that sum's delta function a Gaussian's standard deviation of 1.2 meV, which is four spacings of the lower half of the modes. The modes have Bose–Einstein statistics, and the structure is frozen at every temperature. Anharmonicity, the long free paths of sound waves, any electrons' heat and a film's interfaces are left out.", "known_error": "It failed its check, and can read far too low. For 17 films of silicon nitride, silicon and carbon at room temperature, it gave a median 0.7 of the measured value, and 0.4 to 1.0 for eight in ten. It told them apart no better than one constant does. Hydrogenated silicon came out at a third of the measured value, and a bulk diamond-like carbon at under a tenth. Three carbon films read 0.8 to 1.5 at room temperature, and 0.4 to 0.9 at 100 K.", "cautions": ["Some of these results are doubtful; see the notes after them."], "at_300_k_w_per_m_k": 0.784, "along_x_y_and_z_at_300_k_w_per_m_k": [0.804, 0.79, 0.757], "by_temperature_w_per_m_k": {"100 K": 0.44, "150 K": 0.599, "200 K": 0.692, "250 K": 0.748, "300 K": 0.784, "400 K": 0.824, "500 K": 0.845, "600 K": 0.857}, "notes_on_the_results": {"cautions": ["In this cell, halving or doubling the Gaussian changes the value at 100 K by 17%."]}}, "run_times": ["r²SCAN+rVV10 relaxation, perturbation theory and Allen–Feldman sums in our DFT code (104 atoms): 1,469 s on 16 vCPUs (AMD EPYC)."]}